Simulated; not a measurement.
{"formula": "BaPd2Zn3", "space_group": "Cmcm", "property": "orbital make-up of the electronic states", "method": {"name": "r²SCAN, with Löwdin's projections of the states", "program": "our DFT code", "known_error": "In our tests on 61 crystals, our DFT code and VASP agreed within 0.05 eV on a centre and 1 point on a share nine times in ten, but another choice of orbitals often changes a share by 10 to 60% of itself, and typically moves a centre by 0.1 eV, or by 0.3 for an early metal's d and 0.7 for a metal's p."}, "notes": ["Our DFT code projects the states on free atoms' orbitals, made orthogonal by Löwdin's method, and our own script averages over energy, so counts and shares are approximate.", "A shell's centre is the mean energy of the middle 80% of its filled states, over all its element's atoms, and its marks are the means around their 10% and 90% points. Its count includes its share of the bonds, so a formally empty shell has one too.", "In our tests against measurement (in arXiv:1505.05245 and arXiv:2007.11150), r²SCAN put the d states of Zn and Cd 1.6 to 3.2 eV too high.", "Energies are from the Fermi level, and states are counted down to −12 eV, or −17 for Ba 5p and Zn 3d. A shell may have gaps between its marks, so its centre is a mean and needn't be a level. Weight in a distant band can pull a mark far out, and the centre too.", "Densities of states are of both spins, and are converged to about 5%, except beside narrow peaks and in dips. Those at the Fermi level are averaged over about 0.1 eV, so beside a steep edge they take in its tail.", "The empty d shell of Ba is projected on for the shares, and not for the counts.", "The d shell of Ba is wide enough to take in part of the neighbours' states, so its weight at the Fermi level can be too high.", "These states are calculated without spin–orbit coupling, which would split Ba 5p."], "caution": "Some of these results are doubtful; see the notes after them.", "structure": {"cell": {"a": 10.49, "b": 8.076, "c": 5.646}, "sites": [["Ba", "4c", 0, 0.1656, 0.25], ["Pd", "8e", 0.3006, 0, 0], ["Zn", "4c", 0, 0.5788, 0.25], ["Zn", "8g", 0.1943, 0.7741, 0.25]], "relaxed_in": "r²SCAN", "starting_structure": "a calculated one from the Open Quantum Materials Database"}, "values": {"filled_shells": {"Ba 5p": {"electrons_per_atom": 6.0, "centre_eV": -13.98, "lower_mark_eV": -14.3, "upper_mark_eV": -13.7}, "Pd 4d": {"electrons_per_atom": 9.6, "centre_eV": -3.17, "lower_mark_eV": -4.8, "upper_mark_eV": -2.0}, "Zn 3d": {"electrons_per_atom": 10.0, "centre_eV": -7.39, "lower_mark_eV": -7.8, "upper_mark_eV": -7.0}}, "states_at_the_fermi_level_per_eV_per_atom": 0.5, "mean_states_per_eV_per_atom_in_ranges_from_the_fermi_level": {"−1.5 to 0 eV": 0.34, "−0.3 to 0 eV": 0.46, "0 to 0.3 eV": 0.49, "0 to 1.5 eV": 0.46}, "shares_at_the_fermi_level_percent": {"Ba 5d": 35, "Pd 4d": 12, "Zn 3d": 1, "the rest": 52}, "states_at_the_fermi_level_per_eV_per_atom_of_its_element": {"Ba 5d": 1.05, "Pd 4d": 0.18, "Zn 3d": 0.009}}, "ground_state": {"method": "r²SCAN", "program": "our DFT code", "energy_above_hull_meV_per_atom": 0, "magnetic_order": "none"}, "notes_on_the_results": {"notes": ["Within 1.5 eV of the Fermi level the density of states, per eV and atom and averaged over about 0.1 eV, is highest (0.50) at +0.05 eV. Within 1.5 eV of the Fermi level it is lowest (0.17) at −0.95 eV.", "The rest of the states lies in shells that aren't named, such as most elements' outer s, or in no orbital, as between the atoms. At the Fermi level it is so large that the named shells are a poor description. Most metals' empty p shells aren't projected on, so their neighbours' counts and shares take in part of that weight."]}, "run_times": {"this_property": ["Our DFT code, r²SCAN single point with density of states, 2 runs (12 atoms, 252 k-points, 1,452-point k-mesh for the density of states): 40 to 41 s each on 16 vCPUs (AMD EPYC).", "Of these, the runs added for the analysis of the shells (methods run: r²SCAN) used 11 vCPU-minutes.", "Of these, the runs added for the analysis of the Fermi level (methods run: r²SCAN) used 11 vCPU-minutes.", "A calculation may also rest on runs that weren't added for it."]}}